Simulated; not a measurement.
{"series": "Zr(N(CH3)2)*, on the clean faces of conductors", "what_changes": "the face", "about": "These values are gathered from the members' own records, and the series may have further members that aren't given here. A pair of members is compared in the methods that have both. The methods disagree on it if two put it in opposite orders, each by more than any stated margin, and it's otherwise too close to tell if one is within that margin. Signs are counted likewise. A percentage is null where the mean size is within the margin. Agreement between methods doesn't show that they're right.", "quantities": [{"quantity": "the energy of Zr(solid) + 2 CH4(g) + NH3(g) → Zr(N(CH3)2)* + 2.5 H2(g), in eV", "methods_and_checks": ["Plane-wave PAW DFT. rev-vdW-DF2 made the structures and vibrations, from starts that learned potentials proposed, and r²SCAN+rVV10, optB88-vdW and RPBE are single points on those structures. optB88-vdW is close kin to rev-vdW-DF2, so their agreement shows little, and RPBE has no dispersion, so it binds large fragments too weakly. A star marks what is adsorbed. Each fragment is alone in its cell on a clean face, where a film that grows is crowded and rough. Energies are electronic, with no zero-point energy unless they say so. Against 9 binding energies of H, O and small molecules on Ru, Rh and Ir, derived from measurements, the mean absolute error was 0.33 eV (29% of the mean size) in rev-vdW-DF2, 0.49 (43%) in r²SCAN+rVV10, 0.33 (29%) in optB88-vdW and 0.29 (25%) in RPBE. In rev-vdW-DF2, all of them were too strong. RPBE's error is mostly that of NH₃ and two alkanes, which it binds too weakly or not at all. In rev-vdW-DF2, 7 differences between them of over 0.2 eV (0.61 on average) were 25% off, and 100% had the right sign. So rev-vdW-DF2 missed our pass mark (0.2 eV and 25%, with differences under 50% off and 85% right in sign). Trends between faces are barely tested. No measured case had a halogen, a precursor or a large ligand, or was on Mo or a compound. In all 26 whole reactions that were checked against tabulated enthalpies (of metal halides, carbonyls and RuO₄), all four methods put the way from the gaseous precursor to the film too far uphill, by a mean 1.6 to 1.9 eV a molecule (47% to 57% of the mean size). Their spread doesn't show this error, and how it's shared among the steps is unknown."], "members": [{"member": "D0₂₃-ZrAl₃(110)", "rev-vdW-DF2": 0.86, "r²SCAN+rVV10": 0.93, "optB88-vdW": 0.78, "RPBE": 1.37}, {"member": "ZrSi₂(021)", "rev-vdW-DF2": -0.01, "r²SCAN+rVV10": 0.05, "optB88-vdW": -0.07, "RPBE": 0.72}], "agreement": {"margin": 0.05, "all methods but RPBE": {"on_each_member's_sign": {"agree": 1, "disagree": 0, "too_close_to_tell": 1}, "on_each_pair's_order": {"agree": 1, "disagree": 0}}, "all methods": {"on_each_member's_sign": {"agree": 1, "disagree": 1}, "on_each_pair's_order": {"agree": 1, "disagree": 0}}, "r²SCAN+rVV10 against rev-vdW-DF2": {"on_each_member's_sign": {"agree": 1, "disagree": 0, "too_close_to_tell": 1}, "on_each_pair's_order": {"agree": 1, "disagree": 0}, "mean_difference": 0.065, "mean_absolute_difference_as_percent_of_the_mean_size": 14.9, "mean_absolute_difference_in_changes_between_members_as_percent_of_their_mean_size": 1.1}, "optB88-vdW against rev-vdW-DF2": {"on_each_member's_sign": {"agree": 1, "disagree": 0, "too_close_to_tell": 1}, "on_each_pair's_order": {"agree": 1, "disagree": 0}, "mean_difference": -0.07, "mean_absolute_difference_as_percent_of_the_mean_size": 16.1, "mean_absolute_difference_in_changes_between_members_as_percent_of_their_mean_size": 2.3}, "RPBE against rev-vdW-DF2": {"on_each_member's_sign": {"agree": 1, "disagree": 0, "too_close_to_tell": 1}, "on_each_pair's_order": {"agree": 1, "disagree": 0}, "mean_difference": 0.62, "mean_absolute_difference_as_percent_of_the_mean_size": 142.5, "mean_absolute_difference_in_changes_between_members_as_percent_of_their_mean_size": 25.3}}}]}